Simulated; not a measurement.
{"formula": "CaAg2O4", "space_group": "I4_1/a", "property": "effective masses", "method": {"name": "r²SCAN without spin–orbit coupling or phonons, as the bare bands' conductivity masses, averaged over each edge's carriers at 300 K", "program": "The DFT code and BoltzTraP2 26.3.1"}, "notes": ["A carrier's mass is the harmonic mean over directions.", "The distance to the next band is the least at one k-point, among the states within 0.1 eV of the edge.", "Coordinates of k are in the reciprocal axes of the conventional cell.", "The remaining notes are on the crystal's structure and ground state.", "In our tests on oxides and fluorides of Cu or Ag that is beyond divalent, the gap in r²SCAN was typically 45 to 65% narrower than HSE06's, which may itself be too wide."], "caution": "Some of these results are doubtful; see the notes after them.", "values": {"electron_mass_mₑ": 1.9, "electron_masses_by_direction_mₑ": {"in the ab plane": 1.4, "along c": 4.9}, "electron_density_of_states_mass_mₑ": 2.3, "effective_density_of_conduction_states_at_300_K_per_cm3": 8.5e+19, "conduction_bottom_at": "Γ", "distance_to_the_next_conduction_band_eV": 0.73, "hole_mass_mₑ": 4.5, "hole_masses_by_direction_mₑ": {"in the ab plane": 3.7, "along c": 7.7}, "hole_density_of_states_mass_mₑ": 15, "effective_density_of_valence_states_at_300_K_per_cm3": 1.4e+21, "valence_top_at": "zone-boundary point k = (0.5, 0, 0.5)", "distance_to_the_next_valence_band_eV": 0.0}, "structure": {"origin_choice": 2, "cell": {"a": 5.939, "c": 10.056}, "sites": [["Ag", "8c", 0, 0, 0], ["Ca", "4b", 0, 0.25, 0.625], ["O", "16f", 0.1488, 0.0456, 0.8233]], "relaxed_in": "r²SCAN", "starting_structure": "a calculated one from the Materials Project"}, "ground_state": {"method": "r²SCAN", "program": "dft", "energy_above_hull_meV_per_atom": 0, "magnetic_order": "none"}, "notes_on_the_results": {"notes": ["The gap of these bands, 1.33 eV, is well under HSE06's with spin–orbit coupling, 2.48, so their edges may be other states than the real ones, or have other shapes.", "The remaining notes are on the crystal's structure and ground state.", "Learned potentials relaxed some other structures of this formula and put them higher, and DFT didn't calculate them, so one may still be lower."], "on_the_method": {"known_error": "We have no test on bands as narrow as its holes', whose masses depend strongly on the functional, and whose real carriers often hop as small polarons."}}, "run_times": {"this_property": ["r²SCAN single point with band energies, 2 runs (14 atoms, 4×4×4 k-mesh): 12 s (bands at 1 k-point) and 15 s (bands at 48 k-points) on 4 vCPUs (AMD EPYC).", "r²SCAN single point with band energies, 4 runs (14 atoms, 4×4×4 k-mesh): from 10 s (bands at 320 k-points) to 23 s (bands at 287 k-points) on 16 vCPUs (AMD EPYC), summing to 64 s.", "BoltzTraP2, band interpolation and Boltzmann transport (14 atoms, 7 bands, 554 irreducible k-points): 7 s on 4 vCPUs (Intel Xeon).", "Together these used 19 vCPU-minutes."]}}